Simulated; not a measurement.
{"formula": "Ba(H2PO4)2", "space_group": "Pccn", "property": "refractive index and optical absorption", "method": {"name": "r²SCAN by independent particles, moved to HSE06's gap, without excitons, local fields, phonons or spin–orbit coupling", "program": "dft", "known_error": "In our tests on 54 crystals with direct gaps over 1.2 eV, it missed the refractive index measured below the gap by 3% on average, while Abbe numbers were about a quarter too high, and absorption near the edge was often only half the measured."}, "notes": ["The onsets share the error of HSE06's gap. In our tests on 19 crystals other than halides to which it gave over 6 eV, HSE06 missed the measured gap, mostly an edge of absorption, by 0.65 eV on average, and was usually too narrow.", "The remaining notes are on the crystal's structure and ground state.", "The gap in r²SCAN is typically 20 to 30% too narrow, by our tests."], "caution": "The crystal's structure or ground state is in some doubt; see the notes after the results.", "structure": {"cell": {"a": 7.801, "b": 10.312, "c": 8.559}, "sites": [["Ba", "4c", 0.25, 0.25, 0.0981], ["H", "8e", 0.0861, 0.5817, 0.2013], ["H", "8e", 0.1798, 0.6149, 0.9506], ["P", "8e", 0.0722, 0.5748, 0.7097], ["O", "8e", 0.0312, 0.0722, 0.2504], ["O", "8e", 0.0805, 0.1409, 0.8608], ["O", "8e", 0.0961, 0.6471, 0.8719], ["O", "8e", 0.237, 0.5687, 0.6174]], "relaxed_in": "r²SCAN", "starting_structure": "a measured one from the Crystallography Open Database"}, "values": {"refractive_index_at_long_wavelengths": 1.57, "electronic_permittivity": 2.48, "refractive_index_at_589_nm": 1.58, "refractive_index_at_589_nm_by_polarisation": {"along a": 1.61, "along b": 1.56, "along c": 1.58}, "birefringence_at_long_wavelengths": 0.057, "birefringence_at_589_nm": 0.059, "abbe_number": 83, "onset_of_direct_absorption_at_1_per_μm_eV": 8.36, "onset_above_band_gap_eV": 0.79, "onset_of_direct_absorption_at_10_per_μm_eV": 9.13, "direct_absorption_at_589_nm_per_μm": 0, "efficiency_of_an_ideal_solar_cell_0.5_μm_thick_by_direct_absorption_percent": 0.0}, "ground_state": {"method": "r²SCAN", "program": "dft", "energy_above_hull_meV_per_atom": 0, "magnetic_order": "none"}, "notes_on_the_results": {"notes": ["Every transition is moved up by 1.16 eV, which makes the least direct gap 7.57 eV, as in HSE06. That is also its band gap.", "The transition across r²SCAN's least direct gap, at Γ, is weak: its Kane energy 2|p|²/m is 0.06 eV, as a mean over polarisations (0.00 along a, 0.17 along b and 0.00 along c). The first transition at that point whose mean Kane energy is 1 eV or more lies 1.27 eV higher.", "Direct absorption that is under 1 per μm, but can still matter in a thick piece, begins at the least direct gap of 7.57 eV.", "Some polarisation reaches 1 per μm at 8.16 eV, and at 8.42 eV all of them do, a spread of 0.26 eV. By axis, it is first reached at 8.16 eV along a, 8.37 eV along b and 8.42 eV along c.", "Up to 15 eV, the mean ε₂, smoothed by 0.1 eV, has peaks of 2.4 at 9.9 eV and 2.8 at 12.4 eV.", "The remaining notes are on the crystal's structure and ground state.", "Learned potentials relaxed some other structures of this formula and put them higher, and DFT didn't calculate them, so one may still be lower."]}, "run_times": {"this_property": ["HSE06 single point with band energies (60 atoms, 8 k-points, bands at 4 k-points): 41 s on 16 vCPUs (AMD EPYC).", "r²SCAN single point with independent-particle optics (60 atoms, 36 k-points, 332 bands, k·p interpolation between the k-points): 69 s on 16 vCPUs (AMD EPYC).", "r²SCAN single point with independent-particle optics (60 atoms, 36 k-points, 1 k-point for the optics, 132 empty bands): 31 s on 16 vCPUs (AMD EPYC).", "Together these used 38 vCPU-minutes."]}}